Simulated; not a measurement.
{"formula": "Cs3TaS4", "space_group": "Pnma", "property": "spin–orbit splittings at the band edges", "method": {"name": "r²SCAN with spin–orbit coupling", "program": "dft", "known_error": "In our tests on 11 semiconductors with no atom heavier than tellurium, r²SCAN's split-off energies were typically 5% under the measured ones (in Carrier and Wei, arXiv:cond-mat/0403409), while its gaps are usually too narrow, and its spin splittings have had only one test against measurement (Sakano et al., arXiv:1205.3005)."}, "notes": ["The bands, and so the gap, were made self-consistent with spin–orbit coupling, with no atom moved.", "The crystal has an inversion, which with time reversal keeps every level twofold, so no band's spins are split.", "Coordinates of k are in the reciprocal axes of the conventional cell.", "The remaining notes are on the crystal's structure and ground state.", "The gap in r²SCAN+rVV10 is typically 20 to 30% too narrow, by our tests."], "values": {"r²SCAN_gap_without_the_coupling_eV": 3.3, "r²SCAN_gap_with_the_coupling_eV": 3.27, "valence_top_at": "near k = (0, 0, 0.33)", "conduction_bottom_at": "Γ", "valence_spin_splitting_meV": 0, "valence_spin_splitting_coefficient_α_eV_Å": 0, "conduction_spin_splitting_meV": 0, "conduction_spin_splitting_coefficient_α_eV_Å": 0}, "structure": {"cell": {"a": 9.91, "b": 11.494, "c": 9.93}, "sites": [["Cs", "4c", 0.1492, 0.25, 0.0872], ["Cs", "8d", 0.0461, 0.5393, 0.2915], ["Ta", "4c", 0.2222, 0.25, 0.5179], ["S", "4c", 0.0095, 0.25, 0.43], ["S", "4c", 0.2076, 0.25, 0.7461], ["S", "8d", 0.1678, 0.5861, 0.9522]], "relaxed_in": "r²SCAN+rVV10", "starting_structure": "a measured one from the Crystallography Open Database"}, "ground_state": {"method": "r²SCAN+rVV10", "program": "dft", "energy_above_hull_meV_per_atom": 0, "magnetic_order": "none"}, "notes_on_the_results": {"notes": ["Without the coupling, neither edge is a threefold level that lies clear of the other bands, so no split-off energy is given."]}, "run_times": {"this_property": ["r²SCAN single point (32 atoms, 8 k-points): 22 s on 4 vCPUs (AMD EPYC).", "r²SCAN single point (32 atoms, 36 k-points): 22 s on 16 vCPUs (AMD EPYC).", "r²SCAN single point with band energies, 2 runs (32 atoms, 8 k-points): 19 s (bands at 11 k-points) and 52 s (bands at 47 k-points) on 16 vCPUs (AMD EPYC).", "r²SCAN+SOC single point with band energies (32 atoms, 8 k-points, with a search for the band edges over many further k-points): 56 s on 16 vCPUs (AMD EPYC).", "Together these used 41 vCPU-minutes."]}}